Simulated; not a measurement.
{"formula": "Bi10O12(SeO4)3", "space_group": "C2", "property": "dielectric response", "method": {"name": "r²SCAN perturbation theory, at 0 K", "program": "dft", "known_error": "In our tests of r²SCAN on salts of Pb or Bi, without spin–orbit coupling, the static permittivity was typically 17% from the measured one and up to 68% (12 crystals), and no electronic permittivity under 10 was compared with a measurement."}, "notes": ["r²SCAN can greatly overstate the polar distortion of a salt of Pb or Bi, and the frequencies and the static permittivity may then be well off.", "The indices and the reflectance, at normal incidence, hold well below the gap and above the vibrations, and the polarisability is by Clausius and Mossotti's relation. A single permittivity is a mean over directions, and the single index and the reflectance follow from the mean electronic permittivity. The principal indices are listed lowest first, and the birefringence is their spread.", "Tensors have x along a and y in the plane of a and b, and a Born tensor is that of the atom at its site's listed position, with a row for each direction of the field. An element's sites are numbered in the structure's order.", "The listed frequencies are harmonic, at Γ and transverse, with each degenerate set given once. Stability away from Γ wasn't calculated.", "The static permittivity is for a cell that keeps its shape, so it leaves out any part from a piezoelectric strain.", "The remaining notes are on the crystal's structure and ground state.", "With spin–orbit coupling a gap in r²SCAN is usually too narrow, so it needn't be nearer the real one than the gap without."], "caution": "The crystal's structure or ground state is in some doubt; see the notes after the results.", "structure": {"cell": {"a": 23.791, "b": 5.706, "c": 8.502, "beta": 97}, "sites": [["Bi", "4c", 0.0347, 0, 0.3156], ["Bi", "4c", 0.077, 0.4985, 0.5877], ["Bi", "4c", 0.1463, 0.4959, 0.2398], ["Bi", "4c", 0.1933, 0.9236, 0.5443], ["Bi", "4c", 0.2412, 0.4961, 0.8152], ["Se", "2a", 0, 0.4875, 0], ["Se", "4c", 0.1304, 0.9728, 0.9177], ["O", "2b", 0, 0.2064, 0.5], ["O", "2b", 0, 0.7231, 0.5], ["O", "4c", 0.0201, 0.3278, 0.8553], ["O", "4c", 0.0526, 0.6543, 0.079], ["O", "4c", 0.0798, 0.9031, 0.7759], ["O", "4c", 0.1007, 0.274, 0.3942], ["O", "4c", 0.1077, 0.7578, 0.4154], ["O", "4c", 0.1127, 0.0972, 0.0794], ["O", "4c", 0.1686, 0.7366, 0.9735], ["O", "4c", 0.1739, 0.1518, 0.8371], ["O", "4c", 0.1771, 0.5726, 0.6336], ["O", "4c", 0.2207, 0.7593, 0.3395], ["O", "4c", 0.2235, 0.2758, 0.3129]], "relaxed_in": "r²SCAN", "starting_structure": "a guess, made by putting other elements into another crystal's structure, and relaxing or resizing it with learned potentials"}, "values": {"static_permittivity": 30.1, "electronic_permittivity": 4.75, "ionic_permittivity": 25.4, "refractive_index": 2.18, "principal_refractive_indices": [2.122, 2.184, 2.23], "birefringence": 0.109, "reflectance_below_the_gap": 0.138, "electronic_polarisability_Å3_per_formula_unit": 76.0, "static_permittivity_tensor": [[43.6, 0, 2.7], [0, 26.0, 0], [2.7, 0, 20.7]], "electronic_permittivity_tensor": [[4.97, 0, 0.02], [0, 4.77, 0], [0.02, 0, 4.5]], "born_charges_e": [{"site": "Bi1", "mean": 4.63, "tensor": [[4.82, -0.2, -0.23], [-0.5, 5.27, -0.03], [0, -0.25, 3.79]]}, {"site": "Bi2", "mean": 4.33, "tensor": [[5.6, 0.42, -0.04], [0.12, 4.0, 0.48], [-0.17, 0.38, 3.39]]}, {"site": "Bi3", "mean": 4.6, "tensor": [[5.23, -0.27, 0.02], [-0.06, 4.78, -0.12], [0.25, -0.08, 3.79]]}, {"site": "Bi4", "mean": 3.9, "tensor": [[3.99, 0.16, 0.47], [0.19, 3.82, -0.09], [0.27, 0.02, 3.9]]}, {"site": "Bi5", "mean": 3.93, "tensor": [[3.92, -0.32, -0.46], [-0.53, 4.2, -0.04], [-0.39, -0.24, 3.67]]}, {"site": "Se1", "mean": 4.09, "tensor": [[3.88, 0, 0.53], [0, 3.4, 0], [0.39, 0, 4.98]]}, {"site": "Se2", "mean": 4.07, "tensor": [[3.83, 0.08, 0.14], [0.02, 3.69, -0.11], [0.05, -0.27, 4.69]]}, {"site": "O1", "mean": -2.76, "tensor": [[-3.0, 0, 0.84], [0, -3.02, 0], [0.77, 0, -2.27]]}, {"site": "O2", "mean": -2.78, "tensor": [[-3.68, 0, -0.11], [0, -2.98, 0], [0.11, 0, -1.68]]}, {"site": "O3", "mean": -1.9, "tensor": [[-1.36, -0.01, 0.3], [0, -1.76, -0.83], [0.32, -0.95, -2.57]]}, {"site": "O4", "mean": -2.01, "tensor": [[-2.43, -0.4, -0.93], [-0.34, -1.62, -0.51], [-0.91, -0.53, -1.99]]}, {"site": "O5", "mean": -1.91, "tensor": [[-2.1, -0.22, -0.83], [-0.2, -1.49, -0.48], [-0.73, -0.47, -2.14]]}, {"site": "O6", "mean": -2.57, "tensor": [[-2.56, -0.96, 0.72], [-0.71, -3.05, -0.55], [0.67, -0.15, -2.11]]}, {"site": "O7", "mean": -2.74, "tensor": [[-3.35, 0.19, -0.06], [0.69, -2.79, 0.15], [-0.19, 0.07, -2.07]]}, {"site": "O8", "mean": -1.94, "tensor": [[-1.45, 0.22, 0.51], [0.12, -1.78, -0.8], [0.46, -0.91, -2.6]]}, {"site": "O9", "mean": -2.04, "tensor": [[-1.8, 0.4, -0.09], [0.63, -2.28, 0.43], [-0.05, 0.33, -2.05]]}, {"site": "O10", "mean": -2.07, "tensor": [[-2.03, -0.84, 0.54], [-0.85, -2.11, 0.33], [0.65, 0.58, -2.07]]}, {"site": "O11", "mean": -2.46, "tensor": [[-3.2, -0.34, -0.91], [-0.11, -2.2, 0.64], [-0.82, 0.71, -1.98]]}, {"site": "O12", "mean": -2.52, "tensor": [[-2.44, -0.59, 0.69], [-0.82, -2.64, 0.34], [0.49, -0.32, -2.48]]}, {"site": "O13", "mean": -2.56, "tensor": [[-3.26, 0.91, -0.46], [0.92, -2.75, -0.23], [-0.52, -0.22, -1.67]]}], "infrared_active_frequencies_cm-1": [31, 40, 43, 48, 50, 53, 54, 58, 62, 67, 68, 68, 71, 73, 79, 80, 81, 83, 86, 91, 91, 93, 96, 99, 100, 100, 104, 109, 113, 116, 123, 124, 128, 131, 131, 136, 138, 140, 144, 144, 154, 156, 157, 162, 165, 177, 184, 204, 210, 225, 229, 236, 251, 258, 270, 272, 281, 285, 305, 313, 319, 329, 330, 334, 346, 362, 365, 369, 374, 382, 383, 384, 390, 393, 394, 398, 400, 401, 402, 410, 412, 427, 436, 438, 441, 458, 480, 506, 515, 520, 525, 545, 553, 573, 620, 630, 789, 792, 814, 822, 822, 832, 833, 843, 844, 847, 851, 865], "permittivity_that_each_adds": [1.51, 0.56, 0.48, 0.72, 0.02, 0.01, 1.51, 0.21, 0.52, 1.43, 0.04, 1.4, 0.04, 0.05, 1.14, 2.16, 0.38, 0.19, 0.31, 0.27, 0.15, 0.7, 1.21, 0.05, 0.91, 0.09, 0.56, 0.16, 0.03, 0.39, 0.28, 0.83, 0.03, 0.09, 0.15, 0.18, 0.05, 0.14, 0.01, 0.04, 0.04, 0.01, 0.0, 0.02, 0.02, 0.04, 0.05, 0.03, 1.76, 0.05, 0.07, 0.0, 0.14, 0.51, 0.23, 0.16, 0.57, 0.03, 0.0, 0.08, 0.0, 0.4, 0.01, 0.02, 0.0, 0.03, 0.01, 0.05, 0.15, 0.11, 0.01, 0.37, 0.06, 0.15, 0.02, 0.0, 0.09, 0.2, 0.01, 0.0, 0.03, 0.03, 0.08, 0.0, 0.04, 0.03, 0.0, 0.17, 0.0, 0.06, 0.0, 0.01, 0.02, 0.04, 0.01, 0.01, 0.01, 0.06, 0.08, 0.01, 0.01, 0.0, 0.01, 0.0, 0.0, 0.01, 0.01, 0.1], "other_optical_frequencies_cm-1": [], "highest_polar_longitudinal_frequency_cm-1": 904}, "ground_state": {"method": "r²SCAN", "program": "dft", "energy_above_hull_meV_per_atom": 0, "magnetic_order": "none"}, "notes_on_the_results": {"notes": ["Of the 25.4 that the ions add to the mean permittivity, 2.16 comes from the vibration at 80 cm⁻¹ (kinetic energy 51% Bi, 25% O and 24% Se). The lowest vibration that adds 0.1 or more is at 31 cm⁻¹ (65% O, 20% Bi and 15% Se), and adds 1.51. The polar vibrations' mean frequency, weighted by what each adds and taken over inverse squares, is 70 cm⁻¹.", "The lowest optical vibration's kinetic energy is 65% O, 20% Bi and 15% Se, and the highest one's 78% O and 22% Se.", "The remaining notes are on the crystal's structure and ground state.", "The ground state's band edges weren't searched for again with spin–orbit coupling, so its gap with that may be too wide.", "Without spin–orbit coupling, a wide gap in r²SCAN of an oxide of Bi is typically within about 10% of the measured edge of absorption."]}, "run_times": {"this_property": ["r²SCAN DFPT Γ-point phonons, permittivity and Born charges with their ground state (37 atoms, 25 k-points, further k-points of its own for the field's response): 4.6 min on 16 vCPUs (AMD EPYC).", "r²SCAN DFPT Γ-point phonons with their ground state (37 atoms, 80 k-points): 14 min on 16 vCPUs (AMD EPYC).", "Together these used 5.0 vCPU-hours."]}}